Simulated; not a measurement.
{"material": "amorphous In₁₇Se₈₃", "nominal_atomic_percent": {"In": 17.0, "Se": 83.0}, "how_its_cells_were_made": "A learned potential (a NEP) cooled 6 melts of about 100 atoms (starting temperature 1200 K) at 0.7 to 2.1 K/ps, under 0.3 GPa, and another, PET-MAD, annealed them. VASP, in r²SCAN+rVV10 without spin, then relaxed each glass's atoms and volume at 0 K. The melts were cooled under a load, which was chosen to bring six trial glasses near their measured densities. So fast a quench leaves more disorder than a real glass has, and the composition may really crystallise or unmix.", "cell": "Number 5 of 6. One cell's values scatter about the glass's.", "atoms_in_the_cell": {"In": 18, "Se": 85}, "structure": {"method": "A learned potential's quench, last relaxed in r²SCAN+rVV10 by our DFT code.", "cubic_cell_side_angstrom": 14.583, "positions_angstrom": {"In": [[1.81, 2.11, 13.63], [13.63, 0.89, 6.63], [10.36, 5.75, 6.97], [13.7, 7.65, 5.92], [1.03, 6.16, 12.7], [12.52, 12.75, 9.73], [12.72, 6.75, 10.3], [10.43, 8.49, 3.7], [6.15, 3.19, 7.21], [13.18, 11.36, 5.03], [11.81, 11.27, 1.1], [0.55, 0.44, 2.45], [11.49, 0.38, 3.31], [14.37, 13.27, 13.6], [14.32, 8.53, 2.26], [14.41, 10.23, 12.26], [1.52, 7.31, 9.17], [9.69, 14.31, 7.85]], "Se": [[9.73, 2.31, 12.44], [1.68, 14.4, 5.82], [5.46, 11.06, 2.74], [7.94, 6.04, 0.8], [0.97, 4.14, 6.43], [7.04, 9.12, 6.5], [2.58, 1.68, 1.48], [1.9, 6.31, 6.75], [11.53, 9.3, 5.86], [14.13, 3.43, 0.22], [3.61, 13.21, 8.69], [2.39, 8.21, 11.67], [5.9, 2.25, 13.78], [2.78, 7.09, 3.41], [2.16, 8.06, 1.32], [13.45, 7.89, 12.68], [3.09, 4.78, 3.16], [1.02, 12.94, 4.05], [13.97, 6.16, 3.7], [11.72, 3.28, 11.67], [11.21, 0.38, 9.77], [10.54, 10.85, 9.18], [9.41, 3.6, 8.03], [12.42, 12.07, 12.31], [7.25, 11.53, 10.95], [13.62, 1.8, 4.12], [6.25, 14.17, 6.27], [12.42, 4.56, 13.47], [14.35, 10.93, 0.56], [8.69, 2.86, 2.73], [11.79, 8.59, 1.48], [2.89, 2.92, 5.92], [14.52, 10.77, 9.57], [2.42, 12.26, 1.42], [10.04, 5.9, 4.29], [6.94, 1.19, 2.76], [8.97, 11.78, 7.78], [0.3, 5.16, 10.39], [7.34, 4.86, 8.97], [8.19, 9.29, 2.74], [7.49, 13.9, 11.59], [10.34, 1.84, 1.47], [12.69, 13.06, 6.97], [3.84, 2.39, 8.0], [13.71, 8.72, 8.68], [4.49, 9.87, 9.06], [9.96, 1.01, 5.51], [4.59, 4.14, 14.11], [5.28, 8.32, 5.1], [12.89, 5.73, 7.55], [6.69, 3.53, 10.84], [4.09, 10.23, 4.57], [0.7, 14.46, 10.01], [9.99, 12.63, 14.42], [5.3, 14.55, 11.29], [11.41, 2.59, 6.51], [0.5, 9.59, 4.66], [4.43, 0.35, 13.5], [11.3, 12.3, 3.49], [7.04, 7.24, 2.63], [5.4, 4.33, 3.15], [5.77, 8.81, 14.09], [7.17, 0.8, 8.08], [6.3, 8.41, 8.62], [8.14, 12.46, 1.26], [10.14, 6.73, 10.48], [3.08, 3.98, 12.29], [6.48, 4.81, 5.2], [3.3, 11.26, 14.03], [14.56, 0.93, 12.09], [2.69, 9.28, 7.74], [9.49, 7.68, 8.44], [1.66, 12.7, 7.52], [8.24, 4.12, 12.48], [9.2, 10.55, 11.36], [0.75, 5.49, 0.59], [4.44, 13.1, 2.36], [5.41, 12.31, 7.47], [8.12, 13.82, 3.21], [7.77, 7.69, 13.68], [4.79, 8.84, 11.95], [0.48, 1.79, 8.63], [11.98, 4.97, 3.27], [1.89, 12.06, 12.3], [13.21, 0.12, 0.79]]}}, "density": {"method": "The volume that VASP's r²SCAN+rVV10 gave after the learned potential's quench.", "known_error": "It was about 4% under the measured density in 32 chalcogenide glasses and films.", "g_per_cm3": 4.7}, "thermal_conductivity": {"method": "Calculated by the harmonic theory of Allen and Feldman, in r²SCAN+rVV10 without spin, by our plane-wave PAW DFT code. That relaxed the cell's atoms again at its volume, to 0.003 eV/Å, and found its force constants by perturbation theory, at 300 eV and Γ. They were interpolated to 4×4×4 wavevectors, with the long-ranged forces of the Born charges. A mode's diffusivity sums its couplings to the others by the heat flux, and we gave that sum's delta function a Gaussian's standard deviation of 0.35 meV, which is four spacings of the lower half of the modes. The modes have Bose–Einstein statistics, and the structure is frozen at every temperature. Anharmonicity, the long free paths of sound waves, any electrons' heat and a film's interfaces are left out.", "known_error": "It usually reads low, and it failed its check on changes. For about 35 chalcogenide glasses and films at room temperature, it gave a median of about 0.75 of the measured value, and 0.6 to 1.15 for eight in ten. Most bulk selenides read about 0.7, as did Ge₂Sb₂Te₅, the best-measured film, while one laboratory's films and two Te-rich glasses mostly read high. It followed the changes among bulk Ge–Ga–Se glasses, but among like tellurides it did worse than assuming none. Other temperatures are unchecked, and many such glasses soften or crystallise below 600 K.", "at_300_k_w_per_m_k": 0.143, "along_x_y_and_z_at_300_k_w_per_m_k": [0.136, 0.138, 0.157], "by_temperature_w_per_m_k": {"100 K": 0.131, "150 K": 0.138, "200 K": 0.141, "250 K": 0.143, "300 K": 0.143, "400 K": 0.144, "500 K": 0.145, "600 K": 0.145}}, "dielectric_response": {"method": "Perturbation theory in r²SCAN+rVV10 by our DFT code, on one shifted k-point, with the ions' part from the harmonic modes at Γ. One soft mode can dominate that part in a cell.", "known_error": "These weren't checked against measurements, and defect levels in a quenched cell's gap can inflate them. In 99 chalcogenide cells the electronic constant was a median 6% above that of a method in VASP, and the static one 9%.", "electronic_dielectric_constant": 8.17, "static_dielectric_constant": 15.3, "mean_born_charges_e": {"In": 3.04, "Se": -0.64}}, "notes_on_the_results": {"remarks": ["1 of the 6 melts showed Bragg peaks at first, and ended amorphous only when cooled again, faster."]}, "run_times": ["r²SCAN+rVV10 relaxation, perturbation theory with a field and Allen–Feldman sums in our DFT code (103 atoms): 1,336 s on 16 vCPUs (AMD EPYC)."]}